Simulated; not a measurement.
{"guest": "Zn", "face": "IrAl(110)", "about": "Zn in place of Al, from the face inwards. That bears on whether it gathers at the face of a growing film of IrAl, or is buried in it. The face was cut from the crystal with a = 3.01 Å, with Al and Ir outermost.", "method": "Plane-wave PAW DFT in VASP 6.6.1, with its usual datasets at 450 eV. rev-vdW-DF2 made the structures, from the proposals of the learned potential PET-MAD. RPBE, BEEF-vdW and r²SCAN+rVV10 are single points on those, with all lengths scaled to each one's own lattice. The face is an ideal one, in a small cell with no other defect, and energies are electronic unless they say otherwise. The slab is Al24Ir24, 10.8 Å thick with its lowest 16 atoms held, in a cell of 0.51 nm² by 24.1 Å. Its k-mesh is 3×3 for structures and 5×5 for energies, which are extrapolated from a Gaussian smearing of 0.2 eV, and have a dipole correction. The slab's runs have no spin, and each state was tested for a magnet from one start in rev-vdW-DF2. Against rev-vdW-DF2's, lengths are +0.8% in RPBE, +0.5% in BEEF-vdW, -0.5% in r²SCAN+rVV10. The guest is counted from solid Zn, and the atom that it replaces from solid Al, which needn't be in equilibrium with this compound.", "search": "One Al atom was replaced in each of 3 of its planes. At each site, PET-MAD relaxed 32 starts up to 1.5 Å off the site, and DFT the lowest one or two that stayed within 2.4 Å of it and left the other atoms on theirs. Any structure in which whole planes of the film had slid was set aside, even if lower, since these values are for the unfaulted film. The guest may be lower between the atoms, on top of the face, or where a neighbour has filled the site, none of which is sought here, and nor is any barrier.", "known_errors": ["Our check against measurements, mostly quoted ones, had only lone atoms in pure metals, with no halogen and only two on a lattice site. It added the interstitials' zero-point energies. For the deepest H's energy against the enthalpy of solution in the bulk, in 14 cases (H), rev-vdW-DF2 was off by a mean 0.11 eV (24% of their mean size), and by 21% in the changes between them, which met our mark. The first figure is 42% in RPBE, 52% in BEEF-vdW and 23% in r²SCAN+rVV10. For the face's state against the deepest, beside the enthalpy of segregation, in 15 cases (C, S, Si and H), rev-vdW-DF2 was off by a mean 0.29 eV (23% of their mean size), and by 56% in the changes between them, which missed our mark. The first figure is 25% in RPBE, 25% in BEEF-vdW and 30% in r²SCAN+rVV10. Those on a lattice site were off by 0.70 eV (50%) and 0.75 eV (79%), against measurements that we had marked beforehand as weak.", "In random samples, the differences between a case's states and tops moved by a mean 0.01 eV (1% of their mean size) and at most 0.10 eV, in 174 cases, with two more k-points each way in rev-vdW-DF2. Lone atoms' formation energies then moved by a mean 0.01 eV (1% of their mean size) and at most 0.14 eV, in 171 cases. The Bader charges' grid wasn't tested.", "Our DFT code, a second code with its own datasets, differed on the energies between states and tops by a mean 0.02 eV (1% of their mean size) and at most 0.14 eV, in 122 cases, and in r²SCAN+rVV10 by a mean 0.02 eV (1% of their mean size) and at most 0.15 eV, in 122 cases. It didn't repeat the formation energies.", "On lattice sites, a larger slab moved those differences in rev-vdW-DF2 by a mean 0.11 eV (13% of their mean size) and at most 0.53 eV, in 18 cases, and the formation energies by a mean 0.09 eV (5% of their mean size) and at most 0.59 eV, in 20 cases.", "Between the atoms, a larger slab moved those differences in rev-vdW-DF2 by a mean 0.08 eV (4% of their mean size) and at most 0.37 eV, in 9 cases, and the formation energies by a mean 0.05 eV (4% of their mean size) and at most 0.20 eV, in 9 cases.", "With three times the starts, on the same potential, 1 of 119 states and 1 of 15 tops were new or over 0.05 eV lower."], "sites": [{"site_under_the_outermost_atoms_Å": 0.0, "the_guest_lies": "in the site", "formation_energy_eV": {"rev-vdW-DF2": 1.14, "RPBE": 1.06, "BEEF-vdW": 1.02, "r²SCAN+rVV10": 1.24, "range": "0.22 eV, 20% of their mean size", "signs": "agree"}, "energy_over_that_at_4.4_Å_eV": {"rev-vdW-DF2": -0.21, "RPBE": -0.3, "BEEF-vdW": -0.31, "r²SCAN+rVV10": -0.15, "range": "0.16 eV, 66% of their mean size", "signs": "agree"}, "in_rev-vdW-DF2": {"move_off_the_site_Å": 0.17, "height_over_the_clean_face's_outermost_atoms_Å": 0.17, "nearest_neighbours_Å": {"Ir": [2.66, 2.66, 2.66, 2.66, 2.93, 2.93], "Al": [3.0, 3.0, 3.21, 3.21]}, "bader_charge_e": 0.39, "largest_move_of_a_film_atom_Å": 0.04, "it_and_its_neighbours_Å": "Zn 0.00 0.00 0.17; Ir 0.01 2.62 -0.26; Ir -2.47 -0.88 -0.26; Ir 2.47 0.89 -0.26; Ir -0.01 -2.62 -0.26; Ir -1.23 0.87 -2.35; Ir 1.23 -0.87 -2.35; Al 2.45 -1.73 -0.03; Al -2.45 1.73 -0.03; Al 1.22 1.73 -2.24; Al -1.22 -1.73 -2.24"}}, {"site_under_the_outermost_atoms_Å": 2.2, "the_guest_lies": "in the site", "formation_energy_eV": {"rev-vdW-DF2": 1.55, "RPBE": 1.56, "BEEF-vdW": 1.53, "r²SCAN+rVV10": 1.6, "range": "0.07 eV, 4% of their mean size", "signs": "agree"}, "energy_over_that_at_4.4_Å_eV": {"rev-vdW-DF2": 0.2, "RPBE": 0.2, "BEEF-vdW": 0.2, "r²SCAN+rVV10": 0.22, "range": "0.02 eV, 10% of their mean size", "signs": "agree"}, "in_rev-vdW-DF2": {"move_off_the_site_Å": 0.03, "height_over_the_clean_face's_outermost_atoms_Å": -2.28, "nearest_neighbours_Å": {"Ir": [2.54, 2.54, 2.62, 2.62, 2.62, 2.62, 2.65, 2.65], "Al": [2.98, 2.98, 3.01, 3.01, 3.08, 3.09]}, "bader_charge_e": 0.52, "largest_move_of_a_film_atom_Å": 0.03, "it_and_its_neighbours_Å": "Zn 0.00 0.00 -2.28; Ir 1.25 -0.88 -0.24; Ir -1.25 0.88 -0.24; Ir 0.00 2.62 -2.34; Ir 0.00 -2.62 -2.34; Ir 2.47 0.87 -2.34; Ir -2.47 -0.87 -2.34; Ir -1.24 0.88 -4.44; Ir 1.24 -0.88 -4.44; Al 1.22 1.73 -4.38; Al -1.22 -1.73 -4.38; Al 2.45 -1.74 -2.25; Al -2.45 1.74 -2.25; Al -1.22 -1.73 -0.03; Al 1.22 1.73 -0.03"}}, {"site_under_the_outermost_atoms_Å": 4.4, "the_guest_lies": "in the site", "formation_energy_eV": {"rev-vdW-DF2": 1.35, "RPBE": 1.36, "BEEF-vdW": 1.33, "r²SCAN+rVV10": 1.38, "range": "0.05 eV, 4% of their mean size", "signs": "agree"}, "in_rev-vdW-DF2": {"move_off_the_site_Å": 0.01, "height_over_the_clean_face's_outermost_atoms_Å": -4.41, "nearest_neighbours_Å": {"Ir": [2.59, 2.59, 2.63, 2.63, 2.63, 2.63, 2.63, 2.63], "Al": [3.0, 3.0, 3.0, 3.0, 3.01, 3.01]}, "bader_charge_e": 0.52, "largest_move_of_a_film_atom_Å": 0.04, "it_and_its_neighbours_Å": "Zn 0.00 0.00 -4.41; Ir -1.24 0.88 -2.31; Ir 1.24 -0.88 -2.31; Ir 2.48 0.88 -4.42; Ir 0.00 -2.63 -4.42; Ir -2.48 -0.88 -4.42; Ir 0.00 2.63 -4.42; Ir 1.24 -0.88 -6.56; Ir -1.24 0.88 -6.56; Al -2.45 1.73 -4.39; Al 1.22 1.73 -6.53; Al 2.45 -1.73 -4.39; Al -1.22 -1.73 -6.53; Al -1.22 -1.72 -2.26; Al 1.22 1.73 -2.26"}}], "run_times": ["rev-vdW-DF2 single points on a crystal at several volumes in VASP, 3 runs (1 to 2 atoms): 364 to 471 s each on 16 vCPUs (AMD EPYC).", "RPBE single points on a crystal at several volumes in VASP, 3 runs (1 to 2 atoms): 19 to 47 s each on 16 vCPUs (AMD EPYC).", "BEEF-vdW single points on a crystal at several volumes in VASP, 3 runs (1 to 2 atoms): 263 to 438 s each on 16 vCPUs (AMD EPYC, Intel Xeon).", "r²SCAN+rVV10 single points on a crystal at several volumes in VASP, 3 runs (1 to 2 atoms): 100 to 166 s each on 16 vCPUs (AMD EPYC).", "a search with the learned potential PET-MAD, 4 runs (48 atoms): 45 to 53 s each on 16 vCPUs (AMD EPYC).", "rev-vdW-DF2 relaxation of a slab in VASP, with the learned potential PET-MAD choosing the steps, 5 runs (48 atoms): 309 to 588 s each on 16 vCPUs (AMD EPYC, Intel Xeon).", "rev-vdW-DF2 single point on a slab in VASP, with Bader's charges by critic2, 4 runs (48 atoms): 232 to 488 s each on 16 vCPUs (AMD EPYC, Intel Xeon).", "RPBE, BEEF-vdW and r²SCAN+rVV10 single points on a slab in VASP, 4 runs (48 atoms): 1,447 to 2,380 s each on 16 vCPUs (AMD EPYC, Intel Xeon).", "rev-vdW-DF2 test for spin in VASP, 4 runs (48 atoms): 610 to 831 s each on 16 vCPUs (AMD EPYC)."]}